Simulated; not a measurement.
{"formula": "HfZrO4", "space_group": "P-1", "property": "a dopant's or impurity's charge states, levels and formation energy", "of": {"defect": "Ag on Hf's site"}, "series": ["Guests on Hf's site in HfZrO4 (P-1)", "Ag on Hf's site in different crystals"], "results": {"r²SCAN": {"method": {"name": "r²SCAN supercell at one k-point, searched from several starting structures in PBEsol, corrected for its size, and set against HSE06's band edges, with the energies of the states that are stable or nearly so from a larger supercell of 144 atoms", "program": "VASP 6.6.1 for the supercells and the alignment of the band edges, and our DFT code for the host's permittivities, gap in HSE06 and competing phases, with our own scripts for the search, the relaxations and the size correction", "known_error": "As it's run here, against 33 measured levels of 4d and 5d metals on a site (21 in Si or Ge), this method was 0.18 eV off on average, or 14% of the gap (35% at worst), and mostly too high, where guessing mid-gap is 26% off. Any that it didn't find in the gap (5) count as at its edge. That passed our mark. The tests of the method as it's run here weren't blind: the calculation, and our rules for which values count, were refined after results on those cases had been seen, though nothing was fitted to them. Formation energies were checked only for 8 interstitial 3d metals in Si, and were 0.43 eV (16%) from measured ones on average, and mostly too low.", "formation_energies": "They are VASP's, all lowered by 0.19 eV, which is our DFT code's difference from it on single points at a charge of −2, each with its own elements. That is because VASP's PAW files here are lighter."}, "values": {"host_band_gap_in_HSE06_eV": 5.38, "stable_charges": [1, -1, -2, -3], "further_charges_may_be_stable": true, "transition_levels": [{"charges": "+1/-1", "above_valence_band_eV": 1.17, "below_conduction_band_eV": 4.21}, {"charges": "-1/-2", "above_valence_band_eV": 2.23, "below_conduction_band_eV": 3.15}, {"charges": "-2/-3", "above_valence_band_eV": 2.96, "below_conduction_band_eV": 2.42}], "formation_energy_with_fermi_level_at_valence_band_top_eV": {"+1": 2.97, "0": 4.21, "-1": 5.31, "-2": 7.54, "-3": 10.5}, "formation_energy_with_fermi_level_in_mid_gap_eV": 2.17, "growth_for_these_energies": {"favours_the_defect": "most", "chemical_potentials_from_elements_at_0_K_eV": {"Ag": 0.0, "Hf": -9.21}, "in_equilibrium_with": ["elemental Ag", "O₂ gas at 1000 K and 1 bar", "solid HfO₂ from the Materials Project"]}, "unpaired_electrons": {"+1": 0, "-1": 0, "-2": 1, "-3": 0}, "capture_of_a_carrier": {"charge_before": -3, "captures": "hole", "zero_phonon_line_eV": 2.96, "relaxation_energy_eV": 0.92, "mean_phonon_energy_meV": 57, "huang_rhys_factor": null, "classical_barrier_to_nonradiative_capture_eV": 1.13, "emission_peak_if_radiative_eV": 2.04, "emission_width_at_300_K_eV": 0.6}}, "bader_charges": {"method": "Bader's partition of r²SCAN's density in our DFT code, on VASP's structures and spins, in units of e. They are usually much smaller than formal charges.", "by_the_cell's_charge": {"+1": {"guest": 1.23, "atom_that_it_replaces": 2.73, "nearest_neighbours": [{"element": "O", "count": 4, "mean_charge": -1.03, "in_the_perfect_crystal": -1.35}]}, "−1": {"guest": 1.24, "atom_that_it_replaces": 2.73, "nearest_neighbours": [{"element": "O", "count": 4, "mean_charge": -1.18, "in_the_perfect_crystal": -1.35}]}, "−2": {"guest": 1.04, "atom_that_it_replaces": 2.73, "nearest_neighbours": [{"element": "O", "count": 4, "mean_charge": -1.26, "in_the_perfect_crystal": -1.35}]}, "−3": {"guest": 0.7, "atom_that_it_replaces": 2.73, "nearest_neighbours": [{"element": "O", "count": 7, "mean_charge": -1.31, "in_the_perfect_crystal": -1.36}]}}}, "second_code": {"method": "Our DFT code repeated the stable states in r²SCAN as single points on VASP's structures and spins, with its own PAW files and its own energies of the elements. It then searched each for a lower electronic state, with the spin free and the atoms held. The structures, the band edges, any change in a larger supercell and any hydrogen-like estimate are taken from the first calculation, so those aren't checked.", "levels_above_valence_band": {"(+1/−1)": {"VASP_eV": 1.17, "dft_eV": 1.21, "difference_as_percent_of_the_gap": 0.6}, "(−1/−2)": {"VASP_eV": 2.23, "dft_eV": 2.25, "difference_as_percent_of_the_gap": 0.4}, "(−2/−3)": {"VASP_eV": 2.96, "dft_eV": 2.96, "difference_as_percent_of_the_gap": -0.1}}, "formation_energy_from_the_elements_in_mid_gap": {"VASP_eV": 11.56, "dft_eV": 11.38, "difference_as_percent": -1.6}, "search_by_charge": {"+1": "It found no state more than 0.05 eV lower.", "−1": "It found no state more than 0.05 eV lower.", "−2": "It found no state more than 0.05 eV lower.", "−3": "It found no state more than 0.05 eV lower."}}, "g0w0": {"method": "Our DFT code ran G₀W₀ from r²SCAN, without spin–orbit coupling, on the host's own cell, with a k-mesh of 3×3×3, and on the defect's closed shells, with the supercell's 72 sites and one k-point. A closed shell's quasiparticle gives the level with the atoms held, and our own code corrects that for the cell's size, taking its charge as a point. VASP's energy of the relaxation that follows is added where an electron leaves, and subtracted where one arrives. A level that takes several electrons at once is the mean of its steps. These levels weren't converged in the cell's size or checked against measurements, and a d or f level can depend strongly on the functional from which G₀W₀ starts.", "host's_gap_eV": 5.74, "levels": {"(+1/−1)": {"r²SCAN's_level_as_percent_of_HSE06's_gap": 22, "no_value_in_G₀W₀": "Some of the charge went to a band."}, "(−1/−2)": {"r²SCAN's_level_as_percent_of_HSE06's_gap": 41, "G₀W₀'s_level_above_its_valence_band_eV": 2.11, "as_percent_of_its_gap": 37, "steps": [{"from_charge": -1, "to_charge": -2, "G₀W₀'s_level_with_the_atoms_held_eV": 3.22, "r²SCAN's_relaxation_energy_eV": 1.09, "change_in_a_larger_supercell_eV": -0.02}]}, "(−2/−3)": {"r²SCAN's_level_as_percent_of_HSE06's_gap": 55, "G₀W₀'s_level_above_its_valence_band_eV": 2.93, "as_percent_of_its_gap": 51, "steps": [{"from_charge": -3, "to_charge": -2, "G₀W₀'s_level_with_the_atoms_held_eV": 1.99, "r²SCAN's_relaxation_energy_eV": 0.92, "change_in_a_larger_supercell_eV": 0.01}]}}}}, "HSE06": {"method": {"name": "HSE06 supercell at one k-point, with the atoms relaxed from where r²SCAN left them after a search in PBEsol, and corrected for its size, with r²SCAN's changes of energy in a larger supercell of 144 atoms", "program": "Our DFT code, after the semilocal runs in VASP 6.6.1, with our own scripts for the search, the relaxations and the size correction", "known_error": "As it's run here, against 33 measured levels of 4d and 5d metals on a site (21 in Si or Ge), this method was 0.12 eV off on average, or 10% of the gap (32% at worst), and mostly too high, where guessing mid-gap is 26% off. Any that it didn't find in the gap (6) count as at its edge. That passed our mark. The tests of the method as it's run here weren't blind: the calculation, and our rules for which values count, were refined after results on those cases had been seen, though nothing was fitted to them."}, "values": {"host_band_gap_eV": 5.45, "stable_charges": [1, -1, -2, -3], "transition_levels": [{"charges": "+1/-1", "above_valence_band_eV": 1.33, "below_conduction_band_eV": 4.12}, {"charges": "-1/-2", "above_valence_band_eV": 2.07, "below_conduction_band_eV": 3.38}, {"charges": "-2/-3", "above_valence_band_eV": 2.88, "below_conduction_band_eV": 2.56}], "capture_of_a_carrier": {"charge_before": -3, "captures": "hole", "zero_phonon_line_eV": 2.88, "relaxation_energy_eV": 1.09, "mean_phonon_energy_meV": 58, "huang_rhys_factor": 18.8, "classical_barrier_to_nonradiative_capture_eV": 0.74, "emission_peak_if_radiative_eV": 1.8, "emission_width_at_300_K_eV": 0.66}, "further_charges_may_be_stable": true}}, "DD-RSH-CAM": {"method": {"name": "DD-RSH-CAM supercell at one k-point, with the atoms relaxed from where r²SCAN left them after a search in PBEsol, and corrected for its size, with r²SCAN's changes of energy in a larger supercell of 144 atoms", "program": "Our DFT code, after the semilocal runs in VASP 6.6.1, with our own scripts for the search, the relaxations and the size correction", "known_error": "As it's run here, against 31 measured levels of 4d and 5d metals on a site (21 in Si or Ge), this method was 0.17 eV off on average, or 13% of the gap (32% at worst), and mostly too high, where guessing mid-gap is 25% off. Any that it didn't find in the gap (6) count as at its edge. That passed our mark. It gave no value for 2 more. The tests of the method as it's run here weren't blind: the calculation, and our rules for which values count, were refined after results on those cases had been seen, though nothing was fitted to them."}, "values": {"host_band_gap_eV": 6.53, "stable_charges": [1, -1, -2, -3], "transition_levels": [{"charges": "+1/-1", "above_valence_band_eV": 2.05, "below_conduction_band_eV": 4.47}, {"charges": "-1/-2", "above_valence_band_eV": 2.39, "below_conduction_band_eV": 4.14}, {"charges": "-2/-3", "above_valence_band_eV": 3.38, "below_conduction_band_eV": 3.15}], "capture_of_a_carrier": {"charge_before": -3, "captures": "hole", "zero_phonon_line_eV": 3.38, "relaxation_energy_eV": 1.18, "mean_phonon_energy_meV": 60, "huang_rhys_factor": 19.7, "classical_barrier_to_nonradiative_capture_eV": 1.01, "emission_peak_if_radiative_eV": 2.19, "emission_width_at_300_K_eV": 0.69}, "further_charges_may_be_stable": true}}}, "formation_energy_from_the_elements_in_mid_gap": {"about": "The guest comes from its element at 0 K, and any atom that it replaces returns to its own, so no compound limits their chemical potentials. The Fermi level is in the middle of HSE06's gap, and each method has its own lowest charge there. The elements have r²SCAN's structures and magnetic orders in each method, but for weak moments and moves worth under 0.05 eV, and any change that r²SCAN found in a larger supercell is added in each. Unless it's noted otherwise, the r²SCAN and rev-vdW-DF2 values are VASP's, shifted by our DFT code's difference from it on single points in r²SCAN. The HSE06 value comes from the same code and supercells as its levels, with no dispersion forces. The rev-vdW-DF2 value comes from single points in VASP on r²SCAN's structures and spins, at each charge within 0.5 eV of the lowest in r²SCAN. HSE06's and rev-vdW-DF2's formation energies haven't been checked against measurements. HSE06's value rests on elemental Hf, and a hybrid is poorly suited to a metal with partly filled d bands.", "r²SCAN": {"program": "VASP, shifted towards our DFT code", "charge": -2, "energy_eV": 11.38}, "HSE06": {"program": "our DFT code", "charge": -2, "energy_eV": 11.56, "by_charge_with_fermi_level_at_valence_band_top_eV": {"+1": 12.28, "−1": 14.95, "−2": 17.01, "−3": 19.9}}, "rev-vdW-DF2": {"program": "VASP, shifted towards our DFT code", "charge": -2, "energy_eV": 10.86}, "agreement": {"on_the_sign": "they agree", "spread_eV": 0.7, "spread_as_percent_of_the_mean_size": 6}}, "explaining_quantities": {"about": "These are for the first supercell, and the charges that came out stable, except those whose energy is only an estimate. Each functional relaxes from the last one's structure, and stops once it's predicted to gain under 8 meV more (16 in r²SCAN, after its first step), so distances may be a few hundredths of an Å off its own minimum, or still the last one's. One k-point can split bonds that should be equal, by as much as 6% for a soft centre in a narrow gap, and so a splitting of that size doesn't show a real distortion. A guest's move off its site may be false too. Orbitals are Kohn–Sham ones at the supercell's one k-point, which misses the band edges, and count from that functional's own valence-band top with no correction for the cell's charge, so they aren't transition levels. The nearest atoms needn't all be bonded.", "host_band_edges_on_r²SCAN's_structure_with_the_mean_potentials_aligned": {"r²SCAN": {"valence_band_top_eV": 0.0, "conduction_band_bottom_eV": 4.29}, "HSE06": {"valence_band_top_eV": -0.7, "conduction_band_bottom_eV": 4.68}}, "host_static_permittivity_in_r²SCAN_principal_values": [15.5, 19.6, 21.4], "r²SCAN": {"moments_and_shares": "within VASP's atomic spheres", "nearest_atoms_of_the_replaced_atom_Å": {"O": [2.04, 2.05, 2.13, 2.14, 2.15, 2.23, 2.25]}, "by_charge": {"+1": {"nearest_atoms_Å": {"O": [1.98, 1.98, 1.99, 2.05, 2.66, 2.82, 2.9]}, "guest_off_its_site_Å": 0.62, "largest_move_of_a_host_atom_Å": 1.08, "the_cell's_moment_μB": 0, "highest_filled_orbital": {"eV": -0.02, "percent_on_the_guest": 3}, "lowest_empty_orbital": {"eV": 1.53, "percent_on_the_guest": 42}}, "-1": {"no_atom_moved_in_this_functional": true, "nearest_atoms_Å": {"O": [1.96, 1.98, 1.99, 2.04, 2.86, 2.94, 2.99]}, "guest_off_its_site_Å": 0.73, "largest_move_of_a_host_atom_Å": 0.25, "the_cell's_moment_μB": 0, "highest_filled_orbital": {"eV": 0.02, "percent_on_the_guest": 2}, "lowest_empty_orbital": {"eV": 1.63, "percent_on_the_guest": 42}}, "-2": {"no_atom_moved_in_this_functional": true, "nearest_atoms_Å": {"O": [2.07, 2.07, 2.1, 2.23, 2.73, 2.74, 2.82]}, "guest_off_its_site_Å": 0.52, "largest_move_of_a_host_atom_Å": 0.25, "the_cell's_moment_μB": 1, "moment_on_the_guest_μB": 0.47, "highest_filled_orbital": {"eV": 1.06, "percent_on_the_guest": 42}, "lowest_empty_orbital": {"eV": 2.05, "percent_on_the_guest": 52}}, "-3": {"nearest_atoms_Å": {"O": [2.25, 2.25, 2.29, 2.43, 2.49, 2.5, 2.51]}, "guest_off_its_site_Å": 0.11, "largest_move_of_a_host_atom_Å": 0.28, "the_cell's_moment_μB": 0, "highest_filled_orbital": {"eV": 1.87, "percent_on_the_guest": 67}, "lowest_empty_orbital": {"eV": 4.54, "percent_on_the_guest": 0}}}}, "HSE06": {"moments_and_shares": "Hirshfeld's and Voronoi's, in our DFT code", "nearest_atoms_of_the_replaced_atom_Å": {"O": [2.05, 2.06, 2.14, 2.14, 2.16, 2.24, 2.25]}, "by_charge": {"+1": {"nearest_atoms_Å": {"O": [1.97, 2.02, 2.63, 2.84, 2.92]}, "guest_off_its_site_Å": 0.64, "largest_move_of_a_host_atom_Å": 1.07, "the_cell's_moment_μB": 0, "highest_filled_orbital": {"eV": -0.02, "percent_on_the_guest": 2}, "lowest_empty_orbital": {"eV": 2.83, "percent_on_the_guest": 39}}, "-1": {"nearest_atoms_Å": {"O": [1.97, 1.99, 2.02, 2.85, 2.94, 2.97]}, "guest_off_its_site_Å": 0.72, "largest_move_of_a_host_atom_Å": 0.24, "the_cell's_moment_μB": 0, "highest_filled_orbital": {"eV": 0.01, "percent_on_the_guest": 1}, "lowest_empty_orbital": {"eV": 2.85, "percent_on_the_guest": 39}}, "-2": {"nearest_atoms_Å": {"O": [2.06, 2.07, 2.11, 2.22, 2.71, 2.73, 2.8]}, "guest_off_its_site_Å": 0.51, "largest_move_of_a_host_atom_Å": 0.23, "the_cell's_moment_μB": 1, "moment_on_the_guest_μB": 0.52, "highest_filled_orbital": {"eV": 0.87, "percent_on_the_guest": 32}, "lowest_empty_orbital": {"eV": 3.27, "percent_on_the_guest": 50}}, "-3": {"nearest_atoms_Å": {"O": [2.26, 2.26, 2.3, 2.44, 2.49, 2.51, 2.51]}, "guest_off_its_site_Å": 0.11, "largest_move_of_a_host_atom_Å": 0.28, "the_cell's_moment_μB": 0, "highest_filled_orbital": {"eV": 1.72, "percent_on_the_guest": 56}, "lowest_empty_orbital": {"eV": 5.71, "percent_on_the_guest": 0}}}}, "DD-RSH-CAM": {"moments_and_shares": "Hirshfeld's and Voronoi's, in our DFT code", "nearest_atoms_of_the_replaced_atom_Å": {"O": [2.05, 2.06, 2.13, 2.14, 2.15, 2.26, 2.26]}, "by_charge": {"+1": {"nearest_atoms_Å": {"O": [1.97, 2.01, 2.63, 2.87, 2.93]}, "guest_off_its_site_Å": 0.64, "largest_move_of_a_host_atom_Å": 1.06, "the_cell's_moment_μB": 0, "highest_filled_orbital": {"eV": -0.02, "percent_on_the_guest": 1}, "lowest_empty_orbital": {"eV": 3.89, "percent_on_the_guest": 40}}, "-1": {"nearest_atoms_Å": {"O": [1.92, 1.96, 1.98, 1.99, 2.87, 2.99, 3.0]}, "guest_off_its_site_Å": 0.75, "largest_move_of_a_host_atom_Å": 0.24, "the_cell's_moment_μB": 0, "highest_filled_orbital": {"eV": 0.02, "percent_on_the_guest": 0}, "lowest_empty_orbital": {"eV": 4.01, "percent_on_the_guest": 40}}, "-2": {"nearest_atoms_Å": {"O": [2.06, 2.06, 2.11, 2.21, 2.69, 2.76, 2.79]}, "guest_off_its_site_Å": 0.5, "largest_move_of_a_host_atom_Å": 0.23, "the_cell's_moment_μB": 1, "moment_on_the_guest_μB": 0.56, "highest_filled_orbital": {"eV": 0.58, "percent_on_the_guest": 25}, "lowest_empty_orbital": {"eV": 4.58, "percent_on_the_guest": 54}}, "-3": {"nearest_atoms_Å": {"O": [2.26, 2.26, 2.31, 2.46, 2.48, 2.5, 2.51]}, "guest_off_its_site_Å": 0.11, "largest_move_of_a_host_atom_Å": 0.28, "the_cell's_moment_μB": 0, "highest_filled_orbital": {"eV": 1.46, "percent_on_the_guest": 50}, "lowest_empty_orbital": {"eV": 6.79, "percent_on_the_guest": 0}}}}}, "structure": {"host": {"relaxed_in": "r²SCAN", "relaxed_by": "our DFT code", "cell": {"a": 5.133, "b": 5.204, "c": 5.312, "alpha": 89.89, "beta": 80.57, "gamma": 89.85}, "sites": [["Hf", "2i", 0.2229, 0.4587, 0.2084], ["Zr", "2i", 0.2246, 0.0427, 0.7095], ["O", "2i", 0.0505, 0.7554, 0.9784], ["O", "2i", 0.052, 0.7403, 0.4782], ["O", "2i", 0.4289, 0.167, 0.3435], ["O", "2i", 0.4318, 0.3345, 0.8447]], "starting_structure": "an ordered model of a disordered alloy, made by putting other elements into a structure from the Materials Project or the Crystallography Open Database and relaxing it with the learned potential PET-OMat"}, "defect_in_r²SCAN": {"supercell_vectors_Å": [[-6.006, 5.199, -5.218], [-6.042, -5.209, -5.214], [-3.35, 0.023, 10.493]], "the_16_nearest_atoms_from_the_guest_by_charge_Å": {"+1": [["O", -0.93, 1.47, 0.95], ["O", 0.75, -1.58, -0.92], ["O", 1.51, 0.98, -0.85], ["O", -1.28, -1.13, 1.13], ["O", 0.77, -1.1, -2.29], ["O", -1.49, 1.55, -1.83], ["O", -1.99, -1.26, -1.68], ["O", 1.33, -0.73, 2.72], ["O", 1.91, 1.87, 1.78], ["Zr", 0.12, -2.35, 2.23], ["Hf", -2.03, 0.38, 2.57], ["Zr", -2.49, 2.51, -0.17], ["Hf", 2.3, 0.37, -2.74], ["Zr", -2.47, -2.66, -0.18], ["Zr", 2.64, 2.56, -0.13], ["Zr", 0.2, 3.01, 2.11]], "-1": [["O", 0.84, -1.77, -0.03], ["O", 1.52, 0.92, -0.87], ["O", -0.99, 1.53, 0.81], ["O", -1.42, -1.05, 1.03], ["O", 0.44, -0.69, -2.74], ["O", -1.52, 1.62, -1.92], ["O", -2.07, -1.27, -1.75], ["Zr", 0.19, -2.28, 1.99], ["O", 1.34, -0.69, 2.65], ["O", 1.88, 1.91, 1.69], ["Hf", -2.1, 0.42, 2.44], ["Hf", 2.1, 0.33, -2.85], ["Zr", -2.53, 2.55, -0.27], ["Zr", 0.17, 3.03, 1.98], ["Zr", -2.51, -2.63, -0.27], ["Zr", 2.63, 2.56, -0.22]], "-2": [["O", 1.65, 0.98, -0.76], ["O", 0.92, -1.84, 0.2], ["O", -0.96, 1.53, 1.08], ["O", -1.44, -1.15, 1.27], ["O", 0.55, -0.73, -2.57], ["O", -1.43, 1.59, -1.71], ["O", -1.97, -1.29, -1.55], ["Zr", 0.26, -2.26, 2.15], ["O", 1.43, -0.7, 2.85], ["Hf", -2.0, 0.37, 2.62], ["O", 1.98, 1.88, 1.89], ["Hf", 2.2, 0.32, -2.66], ["Zr", -2.44, 2.51, -0.04], ["Zr", -2.41, -2.63, -0.05], ["Zr", 0.24, 2.98, 2.17], ["O", 0.94, 3.58, 0.22]], "-3": [["O", 1.96, 1.03, -0.4], ["O", 1.17, -1.8, 0.66], ["O", -0.73, 1.52, 1.55], ["O", -1.23, 1.6, -1.34], ["O", 0.81, -0.76, -2.22], ["O", -1.77, -1.31, -1.18], ["O", -1.28, -1.24, 1.77], ["Zr", -2.19, 2.48, 0.39], ["Hf", 2.46, 0.34, -2.23], ["Zr", 0.48, -2.22, 2.53], ["Zr", -2.16, -2.62, 0.37], ["Hf", -2.62, 0.33, -2.21], ["Zr", -0.43, -2.21, -2.66], ["Hf", -1.75, 0.34, 3.02], ["O", -3.41, 0.97, -0.29], ["O", 2.22, 1.89, 2.3]]}}}, "notes": {"on all the methods": ["Charges from +1 to −3 were calculated, in a supercell of 72 atoms whose images lie 9.5 Å apart. There, at one mean-value k-point, away from Γ, VASP relaxed 128 defect structures with PBEsol, and then, with r²SCAN, the best at each charge that the defect held. A relaxation stops, often at its first step in the second functional, once it is predicted to gain under 4 meV more in the first or 8 meV in the second (16 after its first step), and that gain is counted. One that runs out of steps may have up to 50 meV left. The size correction (after Kumagai and Oba) uses a static permittivity of 16 to 21 by axis. Of the structures in PBEsol, 44 began from random distortions, at charges of +1, 0, −1, −2 and −3, and two of these came to no usable end. Where PBEsol left other forms near the best there, the lowest few were relaxed in r²SCAN too. Next, nine in PBEsol began from the best structure of a nearby charge. Last, at +1, 16 in PBEsol began with two of the host's O atoms joined, which led to a lower state at a charge of +1. That stage, with its finds carried to nearby charges, lowered the first supercell's own state by 0.42 eV at +1.", "Only the nearest neighbours are listed, so longer bonds may be left out.", "Every value leaves out spin–orbit coupling, which in r²SCAN hardly changes the host's gap.", "The host was relaxed with its symmetry kept. On a coarser k-mesh that both codes took, VASP's gap with the supercell's PAW files differs from our DFT code's in HSE06 by −0.027 eV (−0.5%), and in DD-RSH-CAM by −0.047 eV (−0.7%). The conduction-band bottom is set by our DFT code's gap, so depths below it from VASP's cells would change by as much against VASP's own.", "DD-RSH-CAM's share of exact exchange comes from the electronic permittivity in r²SCAN, and wasn't made self-consistent. Fitted to the screening in the random-phase approximation on r²SCAN's bands, its inverse range is 1.49 Å⁻¹.", "The search can still miss a lower structure. In 91 settled defects of a random sample, twelve further random starting structures at each charge that they held lowered the least energy at some Fermi level by over 0.1 eV in 11, in r²SCAN's first supercell. The median of those falls was 0.4 eV (17% of the gap), and the largest 1.9 eV. Counting unstable charges too, 27 of 424 states fell by over 0.1 eV. This record's values include no such further random structures.", "At a charge of +1, the search's last stage replaced its earlier state, for a gain of under 0.5 eV. That earlier state could still be the lower in a larger supercell or a hybrid.", "To scale any error here, 0.1 eV is 1.9% of this crystal's gap in HSE06. The tests and other runs of ours that the methods' notes cite mostly used earlier builds of the programs."], "on r²SCAN": ["Aligned by the mean electrostatic potential, HSE06's valence-band top lies 0.70 eV below r²SCAN's, and its conduction-band bottom 0.39 eV above r²SCAN's, whose gap is 4.29 eV with the supercell's settings. Unless it is said below, a deep level stays put while those edges move, so its depth changes by that edge's shift.", "With r²SCAN, VASP also relaxed the states that are stable or nearly so in a larger supercell, of 144 atoms whose images lie 12.4 Å apart, and corrected them likewise. That changed their energies by +0.13 eV at +1, +0.04 eV at 0, +0.02 eV at −1, 0.00 eV at −2 and +0.01 eV at −3. The results include those changes, while the structures and the relaxation that follows a capture are the first cell's. Any other charge takes the change of the nearest one that was repeated. Counting from the valence-band top, the first cell alone gave (+1/−1) at 1.23 eV; (−1/−2) at 2.25 eV; (−2/−3) at 2.95 eV.", "The level (+1/−1) takes more than one electron at once, but there the charge 0 lies 0.07 eV higher, so near that a negative U isn't shown.", "At a charge of −3, it has 7 O at 2.25 to 2.51 Å, where Hf had 7 O at 2.04 to 2.25 Å. At a charge of −2, with one unpaired electron and 49% of the atoms' spin on one Ag, it has 4 O at 2.07 to 2.23 Å, where Hf had 7 O at 2.04 to 2.25 Å (of which 3 O are now 2.73 to 2.82 Å away), and lies 0.5 Å off the site. At a charge of −1, it has 4 O at 1.96 to 2.04 Å, where Hf had 7 O at 2.04 to 2.25 Å (of which 3 O are now 2.86 to 2.99 Å away), and lies 0.7 Å off the site. At a charge of +1, it has 4 O at 1.98 to 2.05 Å, where Hf had 7 O at 2.04 to 2.25 Å (of which 3 O are now 2.66 to 2.90 Å away), and lies 0.6 Å off the site, and one O atom has moved 1.1 Å off its site, and two O have formed a bond of 1.45 Å.", "At a charge of −3 the defect can capture a hole from the valence-band top, which frees 2.96 eV. The atoms then move, by 5.1 amu^½ Å in mass-weighted distance, and give 0.92 eV to phonons, so the emission peaks at 2.04 eV. Of that relaxation, 0.29 eV is the correction for the cell's size, mostly for the ions' polarisation beyond it. The motion and its forces are only those within the cell. By the forces that set off that motion, the phonons' mean energy is 57 meV. That makes the band 0.54 eV wide at half its height in the cold, and 0.60 eV at 300 K. The two states' parabolas cross 1.1 eV up, which is the classical barrier to capture without light. Any error in HSE06's gap passes into these energies. Stiff modes rule the phonons' mean energy, and far softer ones the atoms' motion, so that Huang–Rhys factor can't be trusted. This isn't the light of a transition within Ag's own d or f shells, which wasn't calculated. The hole is taken from its band's edge, though by this method it first traps itself in this crystal, by 0.35 eV, which would lower the zero-phonon line by as much. In our tests of an earlier version of this method in GaN, emission peaks were 0.15 to 0.9 eV too low, or 4 to 26% of its gap.", "Where Ag has a partly filled d or f shell, its levels are less sure, since r²SCAN misplaces such a shell.", "O₂ is taken as no richer than at 1000 K and 1 bar, and all else is at 0 K. With the Fermi level less than 1.88 eV below the conduction-band bottom its energy is below zero, so it would form until it had pushed the Fermi level back.", "HSE06 often makes so wide a gap too narrow, by a few tenths of an eV or, in the widest, by over 2 eV, so levels may lie further from one edge or both than is given, and one just inside the true gap may be missed. The edges' error also passes into the formation energies of charged states, and of those with a shallow or localised carrier.", "The chemical potentials rest on energies at 0 K in r²SCAN, by our DFT code, of the elements, the host and any competing phases, each relaxed within its symmetry and searched for lower magnetic states in small cells. Those phases were picked from lists of known and predicted crystals by earlier calculations and learned potentials' estimates, so one may have been missed. Unmeasured cells that seem to be only the host with a little of the guest weren't counted."], "on HSE06": ["Our DFT code then relaxed the perfect cell and six of the defect's structures in HSE06, on the same lattice. The perfect cell's atoms moved by up to 0.02 Å, which gained 0.10 eV, and the defect's structures were given the same moves beforehand. The valence-band top and the gap of 5.45 eV are HSE06's by our DFT code for the crystal's own cell, whose atoms were relaxed likewise, but on a k-mesh and with its symmetry kept. That widened the gap by 0.07 eV.", "At each structure's end our DFT code searched for a lower electronic state, with the net spin free. The atoms were held in that search, so it can miss a state that is lower only once they have moved. For the states that count it found none more than 0.03 eV lower.", "With r²SCAN, VASP also relaxed the states that are stable or nearly so in a larger supercell, of 144 atoms whose images lie 12.4 Å apart, and corrected them likewise. That changed their energies by +0.13 eV at +1, +0.04 eV at 0, +0.02 eV at −1, 0.00 eV at −2 and +0.01 eV at −3. HSE06 wasn't run in that cell, and its energies at those charges are given the same changes. Any other charge takes the change of the nearest one that was repeated.", "As the Fermi level rises through the gap, the defect's charge goes from +1 to −1, then −2, then −3. (+1/−1) lies 1.33 eV above the valence-band top and 4.12 eV below the conduction-band bottom. It takes more than one electron at once (negative U), and there the charge 0 lies 0.53 eV higher. (−1/−2) lies 2.07 eV above the valence-band top and 3.38 eV below the conduction-band bottom. (−2/−3) lies 2.88 eV above the valence-band top and 2.56 eV below the conduction-band bottom.", "Counting from the valence-band top, the study from r²SCAN's energies, in HSE06's gap of 5.38 eV on r²SCAN's structure, has (+1/−1) at 1.17 eV; (−1/−2) at 2.23 eV; (−2/−3) at 2.96 eV.", "At a charge of −3, it has 7 O at 2.26 to 2.51 Å, where Hf had 7 O at 2.05 to 2.25 Å. At a charge of −2, with one unpaired electron and 51% of the atoms' spin on one Ag, it has 4 O at 2.06 to 2.22 Å, where Hf had 7 O at 2.05 to 2.25 Å (of which 3 O are now 2.71 to 2.80 Å away), and lies 0.5 Å off the site.", "The defect's own relaxation in HSE06 gained 0.07 eV at +1, 0.06 eV at 0, 0.03 eV at −1, 0.01 eV at −2 and 0.01 eV at −3.", "At a charge of −3 the defect can capture a hole from the valence-band top, which frees 2.88 eV. The atoms then move, by 4.9 amu^½ Å in mass-weighted distance, and give 1.09 eV to phonons, so the emission peaks at 1.80 eV. Of that relaxation, 0.34 eV is the correction for the cell's size, mostly for the ions' polarisation beyond it. The motion and its forces are only those within the cell. By the forces that set off that motion, the phonons' mean energy is 58 meV, and so the Huang–Rhys factor is 19. That makes the band 0.59 eV wide at half its height in the cold, and 0.66 eV at 300 K. The two states' parabolas cross 0.74 eV up, which is the classical barrier to capture without light. Any error in HSE06's gap passes into these energies. Stiff modes rule the phonons' mean energy, so the Huang–Rhys factor is a lower bound. This isn't the light of a transition within Ag's own d or f shells, which wasn't calculated. This hybrid's light, as it's calculated here, wasn't checked against measurement.", "Where Ag has a partly filled d or f shell, its levels are less sure, since its starting structures and spins come from semilocal functionals, and a hybrid too can misplace such a shell.", "HSE06 often makes so wide a gap too narrow, by a few tenths of an eV or, in the widest, by over 2 eV, so levels may lie further from one edge or both than is given, and one just inside the true gap may be missed.", "The search didn't go past a charge of +1, at which two O are bonded to each other. Such a state can often take a further hole, so a higher charge may be stable."], "on DD-RSH-CAM": ["Our DFT code then relaxed the perfect cell and six of the defect's structures in DD-RSH-CAM, on the same lattice. The perfect cell's atoms moved by up to 0.06 Å, which gained 0.20 eV, and the defect's structures were given the same moves beforehand. The valence-band top and the gap of 6.53 eV are DD-RSH-CAM's by our DFT code for the crystal's own cell, whose atoms were relaxed likewise, but on a k-mesh and with its symmetry kept. That widened the gap by 0.14 eV. DD-RSH-CAM's share of exact exchange falls from 100% at short range to 21% at long range, which is the inverse of the crystal's electronic permittivity, and is half way between at 0.3 Å. Where a band edge is made of d levels whose shell isn't full, DD-RSH-CAM's gap can be far too wide: by 1 to 3 eV in the monoxides from MnO to NiO (Liu et al., 2020, J. Phys.: Condens. Matter 32, 015502). In our tests it is 0.7 eV too wide in TiO₂, whose shell is empty, and in LiCoO₂, whose cobalt has no moment, it is 6.5 eV where HSE06 gives 4.2.", "At each structure's end our DFT code searched for a lower electronic state, with the net spin free. The atoms were held in that search, so it can miss a state that is lower only once they have moved. For the states that count it found none more than 0.03 eV lower.", "With r²SCAN, VASP also relaxed the states that are stable or nearly so in a larger supercell, of 144 atoms whose images lie 12.4 Å apart, and corrected them likewise. That changed their energies by +0.13 eV at +1, +0.04 eV at 0, +0.02 eV at −1, 0.00 eV at −2 and +0.01 eV at −3. DD-RSH-CAM wasn't run in that cell, and its energies at those charges are given the same changes. Any other charge takes the change of the nearest one that was repeated.", "As the Fermi level rises through the gap, the defect's charge goes from +1 to −1, then −2, then −3. (+1/−1) lies 2.05 eV above the valence-band top and 4.47 eV below the conduction-band bottom. It takes more than one electron at once (negative U), and there the charge 0 lies 0.58 eV higher. (−1/−2) lies 2.39 eV above the valence-band top and 4.14 eV below the conduction-band bottom. (−2/−3) lies 3.38 eV above the valence-band top and 3.15 eV below the conduction-band bottom.", "Counting from the valence-band top, the study from r²SCAN's energies, in HSE06's gap of 5.4 eV, has (+1/−1) at 1.17 eV; (−1/−2) at 2.23 eV; (−2/−3) at 2.96 eV. That puts (+1/−1) 4.21 eV, (−1/−2) 3.15 eV and (−2/−3) 2.42 eV below HSE06's conduction-band bottom.", "At a charge of −3, it has 7 O at 2.26 to 2.51 Å, where Hf had 7 O at 2.05 to 2.26 Å. At a charge of −2, with one unpaired electron and 55% of the atoms' spin on one Ag, it has 4 O at 2.06 to 2.21 Å, where Hf had 7 O at 2.05 to 2.26 Å (of which 3 O are now 2.69 to 2.79 Å away), and lies 0.5 Å off the site. At a charge of −1, it has 4 O at 1.92 to 1.99 Å, where Hf had 7 O at 2.05 to 2.26 Å (of which 3 O are now 2.87 to 3.00 Å away), and lies 0.8 Å off the site.", "The defect's own relaxation in DD-RSH-CAM gained 0.13 eV at +1, 0.28 eV at 0, 0.06 eV at −1, 0.03 eV at −2 and 0.02 eV at −3.", "At a charge of −3 the defect can capture a hole from the valence-band top, which frees 3.38 eV. The atoms then move, by 4.9 amu^½ Å in mass-weighted distance, and give 1.18 eV to phonons, so the emission peaks at 2.19 eV. Of that relaxation, 0.34 eV is the correction for the cell's size, mostly for the ions' polarisation beyond it. The motion and its forces are only those within the cell. By the forces that set off that motion, the phonons' mean energy is 60 meV, and so the Huang–Rhys factor is 20. That makes the band 0.63 eV wide at half its height in the cold, and 0.69 eV at 300 K. The two states' parabolas cross 1.0 eV up, which is the classical barrier to capture without light. Any error in DD-RSH-CAM's gap passes into these energies. Stiff modes rule the phonons' mean energy, so the Huang–Rhys factor is a lower bound. This isn't the light of a transition within Ag's own d or f shells, which wasn't calculated. This hybrid's light, as it's calculated here, wasn't checked against measurement.", "Where Ag has a partly filled d or f shell, its levels are less sure, since its starting structures and spins come from semilocal functionals, and a hybrid too can misplace such a shell.", "The search didn't go past a charge of +1, at which two O are bonded to each other. Such a state can often take a further hole, so a higher charge may be stable."]}, "run_times": ["HSE06 single point, with a search for lower states, in our DFT code, 2 runs (72 atoms): 518 to 1,511 s each on 8 vCPUs (AMD EPYC, Intel Xeon).", "HSE06 relaxation, with a search for lower states, in our DFT code, 7 runs (72 atoms): 307 to 1,903 s each on 8 vCPUs (AMD EPYC, Intel Xeon).", "HSE06 band edges of the host in our DFT code (12 atoms): 26 s on 16 vCPUs (AMD EPYC).", "HSE06 relaxation of the host's own cell in our DFT code (12 atoms): 180 s on 8 vCPUs (Intel Xeon).", "HSE06 band edges of the host in our DFT code (12 atoms): 40 s on 8 vCPUs (AMD EPYC).", "DD-RSH-CAM single point, with a search for lower states, in our DFT code, 2 runs (72 atoms): 738 to 2,391 s each on 8 vCPUs (AMD EPYC, Intel Xeon).", "DD-RSH-CAM relaxation, with a search for lower states, in our DFT code, 7 runs (72 atoms): 609 to 2,740 s each on 8 vCPUs (AMD EPYC, Intel Xeon).", "DD-RSH-CAM band edges of the host in our DFT code (12 atoms): 32 s on 16 vCPUs (AMD EPYC).", "DD-RSH-CAM relaxation of the host's own cell in our DFT code (12 atoms): 278 s on 8 vCPUs (Intel Xeon).", "DD-RSH-CAM band edges of the host in our DFT code (12 atoms): 132 s on 8 vCPUs (AMD EPYC).", "HSE06 single point of a reference in our DFT code, 2 runs (1 to 2 atoms): 16 to 61 s each on 8 vCPUs (AMD EPYC).", "r²SCAN single point, with a search for lower states, in our DFT code, 5 runs (72 atoms): 38 to 102 s each on 8 vCPUs (AMD EPYC, Intel Xeon).", "r²SCAN single point of a reference in our DFT code, 2 runs (1 to 2 atoms): 4 to 7 s each on 8 vCPUs (AMD EPYC).", "G₀W₀ of the host in our DFT code (12 atoms): 14 s on 16 vCPUs (AMD EPYC).", "G₀W₀ of a doped supercell in our DFT code, 3 runs (72 atoms): 68 to 169 s each on 16 vCPUs (AMD EPYC, Intel Xeon)."]}